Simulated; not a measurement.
{"formula": "C16H14FeN2O4S", "space_group": "P-1", "property": "orbital make-up of the electronic states", "method": {"name": "r²SCAN+rVV10, with Löwdin's projections of the states", "program": "our DFT code", "known_error": "In our tests on 61 crystals, our DFT code and VASP agreed within 0.05 eV on a centre and 1 point on a share nine times in ten, but another choice of orbitals often changes a share by 10 to 60% of itself, and typically moves a centre by 0.1 eV, or by 0.3 for an early metal's d and 0.7 for a metal's p."}, "notes": ["Our DFT code projects the states on free atoms' orbitals, made orthogonal by Löwdin's method, and our own script averages over energy, so counts and shares are approximate.", "A shell's centre is the mean energy of the middle 80% of its filled states, over all its element's atoms, and its marks are the means around their 10% and 90% points. Its count includes its share of the bonds, so a formally empty shell has one too.", "Energies are from the valence-band top, and states are counted down to −12 eV. A shell may have gaps between its marks, so its centre is a mean and needn't be a level. Weight in a distant band can pull a mark far out, and the centre too.", "The shares of the highest filled and the lowest empty state are means over any states that are degenerate with them. Those within 0.3 eV can differ, since a flatter band nearby can outweigh that state.", "The rest of the states lies in shells that aren't named, such as most elements' outer s, or in no orbital, as between the atoms. Most metals' empty p shells aren't projected on, so their neighbours' counts and shares take in part of that weight.", "The remaining notes are on the crystal's structure and ground state.", "In a crystal of molecules, the gap in r²SCAN+rVV10 was typically 35 to 45% narrower than by G₀W₀ in our tests."], "caution": "Some of these results are doubtful; see the notes after them.", "structure": {"cell": {"a": 7.627, "b": 8.416, "c": 12.461, "alpha": 89.09, "beta": 78.57, "gamma": 80.16}, "sites": [["N", "2i", 0.1969, 0.1992, 0.0997], ["N", "2i", 0.2112, 0.5042, 0.6594], ["H", "2i", -0.0183, 0.4532, 0.3011], ["H", "2i", 0.0321, 0.5528, 0.1409], ["H", "2i", 0.0357, 0.3122, 0.585], ["H", "2i", 0.1213, 0.8572, 0.0295], ["H", "2i", 0.1667, 0.3563, 0.4571], ["H", "2i", 0.2563, 0.5547, 0.1557], ["H", "2i", 0.2258, 0.1716, 0.5216], ["H", "2i", 0.273, 0.6306, 0.3835], ["H", "2i", 0.3119, 0.499, 0.9356], ["H", "2i", 0.3173, 0.8379, 0.085], ["H", "2i", 0.3354, -0.003, 0.8604], ["H", "2i", 0.3903, 0.2698, 0.7993], ["H", "2i", 0.4227, 0.3865, 0.2703], ["H", "2i", 0.461, 0.7812, 0.4743], ["Fe", "2i", 0.0852, 0.1618, 0.2501], ["C", "2i", 0.0475, 0.8664, 0.6217], ["C", "2i", 0.0806, 0.9509, 0.1969], ["C", "2i", 0.1555, 0.4757, 0.1568], ["C", "2i", 0.1726, 0.2995, 0.5363], ["C", "2i", 0.1924, 0.9213, 0.0786], ["C", "2i", 0.2214, 0.3482, 0.0686], ["C", "2i", 0.237, 0.0746, 0.0279], ["C", "2i", 0.2945, 0.3776, 0.9604], ["C", "2i", 0.2877, 0.0819, 0.2924], ["C", "2i", 0.3076, 0.0969, 0.9184], ["C", "2i", 0.2915, 0.3768, 0.5933], ["C", "2i", 0.3097, 0.5875, 0.7089], ["C", "2i", 0.3365, 0.2503, 0.8848], ["C", "2i", 0.4189, 0.5923, 0.3717], ["C", "2i", 0.4775, 0.3234, 0.5775], ["C", "2i", 0.4984, 0.5425, 0.6931], ["O", "2i", 0.009, 0.8429, 0.2412], ["O", "2i", 0.1187, 0.4044, 0.261], ["O", "2i", 0.1395, 0.885, 0.5393], ["O", "2i", 0.4164, 0.0255, 0.3234], ["S", "2i", 0.1991, 0.749, 0.7968]], "relaxed_in": "r²SCAN+rVV10", "starting_structure": "a measured one from the Crystallography Open Database"}, "values": {"filled_shells": {"N 2p": {"electrons_per_atom": 3.6, "centre_eV": -5.56, "lower_mark_eV": -10.9, "upper_mark_eV": -2.1}, "H 1s": {"electrons_per_atom": 0.6, "centre_eV": -6.19, "lower_mark_eV": -10.0, "upper_mark_eV": -3.5}, "Fe 3d": {"electrons_per_atom": 6.8, "centre_eV": -1.77, "lower_mark_eV": -6.1, "upper_mark_eV": -0.5}, "C 2p": {"electrons_per_atom": 2.6, "centre_eV": -5.71, "lower_mark_eV": -9.4, "upper_mark_eV": -2.2}, "O 2p": {"electrons_per_atom": 4.5, "centre_eV": -5.6, "lower_mark_eV": -8.9, "upper_mark_eV": -1.5}, "S 3p": {"electrons_per_atom": 4.4, "centre_eV": -2.2, "lower_mark_eV": -5.9, "upper_mark_eV": -0.1}}, "shares_within_0.3_eV_of_the_valence_band_top_percent": {"S 3p": 35, "Fe 3d": 24, "C 2p": 21, "O 2p": 14, "N 2p": 3, "H 1s": 1, "the rest": 3}, "shares_within_0.3_eV_of_the_conduction_band_bottom_percent": {"C 2p": 60, "N 2p": 18, "Fe 3d": 6, "S 3p": 3, "O 2p": 3, "H 1s": 2, "the rest": 7}, "shares_of_the_highest_filled_state_percent": {"S 3p": 37, "Fe 3d": 22, "C 2p": 22, "O 2p": 12, "N 2p": 3, "the rest": 3}, "shares_of_the_lowest_empty_state_percent": {"C 2p": 62, "N 2p": 21, "Fe 3d": 4, "H 1s": 3, "S 3p": 3, "O 2p": 1, "the rest": 6}}, "ground_state": {"method": "r²SCAN+rVV10", "program": "our DFT code", "energy_above_hull_meV_per_atom": 234, "magnetic_order": "none"}, "notes_on_the_results": {"notes": ["What a shell has below the lowest energy that is counted, as in the 2s bands of N, O and F, is left out, so its count can be short. That limit may run through a band here, so the marks and centres of N 2p may depend on it.", "The remaining notes are on the crystal's structure and ground state.", "Its volume ends 7% smaller than in the measured structure from which it began. The calculation leaves out thermal and zero-point expansion."]}, "run_times": {"this_property": ["Our DFT code, r²SCAN+rVV10 single point with density of states (76 atoms, 36 k-points, 280-point k-mesh for the density of states): 5.7 min on 16 vCPUs (Intel Xeon)."]}}